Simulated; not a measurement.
{"title": "NH₃(g) + CH₃* → NH₂* + CH₄(g), at a surface In atom next to N on GaN(10-10)", "sort": "exchange with a surface group", "process": "epitaxy on GaN from the vapour, or its doping, pretreatment or contamination", "equation": "NH₃(g) + CH₃* → NH₂* + CH₄(g)", "surface": "GaN(10-10): the unreconstructed m-plane. It is clean but for the reacting site. The site is two bonded surface atoms (In and N), of which the first bears CH₃ and the second H. The step takes place at the first of those two atoms. In the equation, * marks a group on the surface.", "molecules": ["ammonia"], "series": [{"series": "exchange with a surface group, as the site's atoms change (reaction: NH₃(g) + CH₃* → NH₂* + CH₄(g); crystal: GaN; face: (10-10); cover of the other sites: none; other atom's group: H)", "what_changes": "the site's atoms", "here": "at a surface In atom next to N"}], "method": {"slab": "The slab has 6 atomic layers, and was built at the bulk's r²SCAN+rVV10 lattice constants. Its lowest two layers are held, as is the underside's ending of H. The top's reconstruction and cover were chosen, and weren't tested against others. For this record DFT relaxed all but the 48 held atoms of the slab's 117 (Ga₄₇InCH₂₀N₄₈), in a periodic cell of 12.71 by 10.35 Å at 90° (1.32 nm²) that is 25 Å high.", "dft": "Plane-wave PAW DFT in our DFT code, with a cutoff of 510 eV (around which the plane waves fade out), a 2×2 mesh of k-points shifted from Γ by 0.5 and 0.5 of a step, Gaussian smearing of 0.02 eV and a dipole correction. Each gas is one molecule in a box, at the same cutoff. Structures were converged on r²SCAN+rVV10's own forces, to 0.03 eV/Å unless a doubt says otherwise, by our optimiser, in which a learned potential only chooses the next point. Each energy is then a single point with a search for lower electronic states, magnetic ones included. The values in HSE06-D3(BJ), rev-vdW-DF2, RPBE and ωB97M-V are such single points on r²SCAN+rVV10's structures, and not those methods' own minima or saddles. RPBE has no dispersion term, so can put a state that dispersion binds, as it does a large adsorbed molecule, far too high.", "search": "Paths were searched with the potential PET-MAD (PET-MAD-S 1.6, learned from r²SCAN without spin), with D3(BJ) added. From 1 choice of reacting atoms it relaxed 112 poses with the bonds half made, tried to climb from 16 of them to saddles, and drove the bonds from 10 other starts, and found 25 paths, repeats included. 2 of the lowest paths were then tried in DFT. The record gives one that runs downhill from the gas if there is one, and otherwise the lowest, preferring those without side reactions. Each saddle has a negative curvature in DFT, and was followed down on both sides. A lower path, or another reaction altogether, may exist. Any barrier between the gas and the path's start wasn't searched for in DFT.", "zero_point_terms": "They are harmonic, from the vibrations of 13 atoms at and around the reacting bonds, with all the others held. Each is for r²SCAN+rVV10's own states, and needn't suit a method whose value is between others.", "warnings": "The optimiser's points go through the program's interface for dynamics, which can warn of a trajectory's energy whenever the search jumps to an unrelated structure. A real change of electronic state at a given structure shows against its single point, and is then listed as a doubt."}, "known_errors": ["This sort of step hasn't been checked against measurements. Where 17 of our saddles' energies from the gas were set against experiments, mostly for small molecules on silicon and metals, r²SCAN+rVV10 was off by 0.38 eV on average (70% of their mean size), and too low in 16. On the same structures the error was 0.30 eV (55%) in rev-vdW-DF2, 0.28 eV (51%) in RPBE.", "In 94 random steps of this kind, a second search with two to four times the tries found a path more than 0.1 eV lower, or one with no barrier, in 6, where barriers averaged 1.0 eV. Six slower ones hadn't ended, and neither search can find a mechanism that wasn't among its routes.", "On our structures, mostly of non-metals, VASP's single points repeated 133 of r²SCAN+rVV10's barriers to 0.008 eV on average (1% of their mean size), and 159 reaction energies to 0.012 eV (1%). A finer k-mesh moved such values by under 0.01 eV on average (under 1%), and by 0.17 eV at most.", "Energies are electronic ones, extrapolated to no smearing, with no zero-point, thermal or entropy terms and no spin–orbit coupling. They hold for this slab and coverage, and the slab's size wasn't varied for this case."], "reacting_bonds": {"site_and_mechanism": "the molecule's H atom bonds to the surface group's C atom, and the rest of the molecule stays on the surface", "bonds_to_form": ["H119–C114"], "bonds_to_break": ["N118–H119", "In2–C114"], "pairs_that_the_search_drew_together": ["N118–In2"]}, "outcome": "One saddle was found on the path.", "values": [{"quantity": "barrier", "definition": "The energy of the saddle less that of the path's start.", "eV": {"r²SCAN+rVV10": 1.57, "HSE06-D3(BJ)": 1.66, "rev-vdW-DF2": 1.55, "RPBE": 1.57, "ωB97M-V": 1.76}, "agreement": "The slab's 4 methods with dispersion span 0.21 eV, or 13% of r²SCAN+rVV10's value.", "zero_point_term_to_add_eV": {"r²SCAN+rVV10": -0.15}}, {"quantity": "saddle's energy from the gas", "definition": "The energy of the saddle less that of the reactants apart. It's negative where the saddle lies below the gas's level.", "eV": {"r²SCAN+rVV10": -0.07, "HSE06-D3(BJ)": 0.04, "rev-vdW-DF2": 0.08, "RPBE": 0.64, "ωB97M-V": 0.15}, "agreement": "The slab's 4 methods with dispersion disagree on the sign, and span 0.22 eV. RPBE, without dispersion, has the opposite sign to r²SCAN+rVV10.", "zero_point_term_to_add_eV": {"r²SCAN+rVV10": -0.02}}, {"quantity": "reverse barrier", "definition": "The energy of the saddle less that of the path's end.", "eV": {"r²SCAN+rVV10": 0.92, "HSE06-D3(BJ)": 0.9, "rev-vdW-DF2": 0.95, "RPBE": 1.06, "ωB97M-V": 1.04}, "agreement": "The slab's 4 methods with dispersion span 0.14 eV, or 15% of r²SCAN+rVV10's value.", "zero_point_term_to_add_eV": {"r²SCAN+rVV10": -0.1}}, {"quantity": "adsorption energy", "definition": "The energy of the path's start less that of the reactants apart. It's negative where the gas binds, before it reacts. Only places near the reacting sites were searched.", "eV": {"r²SCAN+rVV10": -1.64, "HSE06-D3(BJ)": -1.62, "rev-vdW-DF2": -1.47, "RPBE": -0.93, "ωB97M-V": -1.61}, "agreement": "The slab's 4 methods with dispersion agree on the sign, and span 0.17 eV, or 10% of r²SCAN+rVV10's value. RPBE, without dispersion, has the same sign as r²SCAN+rVV10.", "zero_point_term_to_add_eV": {"r²SCAN+rVV10": 0.13}}, {"quantity": "reaction energy", "definition": "The energy of the products apart less that of the reactants apart. It's negative where the step releases energy. The surface after was relaxed from this path's end, and may not be in its lowest form.", "eV": {"r²SCAN+rVV10": -0.71, "HSE06-D3(BJ)": -0.56, "rev-vdW-DF2": -0.67, "RPBE": -0.52, "ωB97M-V": -0.59}, "agreement": "The slab's 4 methods with dispersion agree on the sign, and span 0.15 eV, or 21% of r²SCAN+rVV10's value. RPBE, without dispersion, has the same sign as r²SCAN+rVV10.", "zero_point_term_to_add_eV": {"r²SCAN+rVV10": 0.05}}, {"quantity": "reaction energy before anything leaves", "definition": "The energy of the path's end less that of the reactants apart.", "eV": {"r²SCAN+rVV10": -0.99, "HSE06-D3(BJ)": -0.86, "rev-vdW-DF2": -0.86, "RPBE": -0.41, "ωB97M-V": -0.89}, "agreement": "The slab's 4 methods with dispersion agree on the sign, and span 0.13 eV, or 13% of r²SCAN+rVV10's value. RPBE, without dispersion, has the same sign as r²SCAN+rVV10.", "zero_point_term_to_add_eV": {"r²SCAN+rVV10": 0.08}}, {"quantity": "desorption energy of what leaves", "definition": "The energy of the products apart less that of the path's end. It includes the surface's relaxation afterwards, and no barrier to it was searched for.", "eV": {"r²SCAN+rVV10": 0.28, "HSE06-D3(BJ)": 0.29, "rev-vdW-DF2": 0.2, "RPBE": -0.11, "ωB97M-V": 0.3}, "agreement": "The slab's 4 methods with dispersion agree on the sign, and span 0.10 eV, or 36% of r²SCAN+rVV10's value. RPBE, without dispersion, has the opposite sign to r²SCAN+rVV10.", "zero_point_term_to_add_eV": {"r²SCAN+rVV10": -0.04}}], "rate_constants": {"about": "log₁₀ of rates in s⁻¹ over one saddle at one site, by harmonic transition-state theory. Each takes its method's energies, and r²SCAN+rVV10's quantum vibrations of the atoms that the zero-point terms cover, with those under 50 cm⁻¹ raised to that. The spread is that of the methods with dispersion. It isn't the whole error, since tunnelling, other paths, anharmonic motion and the other atoms' entropy are left out. None is given where a barrier is too low for the theory, or from a molecule that the method binds by under 3kT. They haven't been checked against measurements, and aren't rates of growth or etching.", "tables": [{"of": "From the gas over the saddle. It's for a free site and an ideal gas at 1 Torr, and holds while adsorbed molecules mostly desorb again. None is given where they would mostly fill the site.", "rates": [{"celsius": 700, "log10_per_second": {"r²SCAN+rVV10": 1.8, "HSE06-D3(BJ)": 1.2, "rev-vdW-DF2": 1.0, "RPBE": -1.9, "ωB97M-V": 0.6}, "spread_in_decades": 1.2}, {"celsius": 900, "log10_per_second": {"r²SCAN+rVV10": 1.8, "HSE06-D3(BJ)": 1.3, "rev-vdW-DF2": 1.1, "RPBE": -1.3, "ωB97M-V": 0.8}, "spread_in_decades": 1.0}, {"celsius": 1100, "log10_per_second": {"r²SCAN+rVV10": 1.8, "HSE06-D3(BJ)": 1.4, "rev-vdW-DF2": 1.2, "RPBE": -0.8, "ωB97M-V": 1.0}, "spread_in_decades": 0.8}]}, {"of": "From the path's start over the saddle. The molecule can desorb instead, so this doesn't rank gases by how readily they react.", "rates": [{"celsius": 700, "log10_per_second": {"r²SCAN+rVV10": 5.5, "HSE06-D3(BJ)": 5.0, "rev-vdW-DF2": 5.6, "RPBE": 5.5, "ωB97M-V": 4.5}, "spread_in_decades": 1.1}, {"celsius": 900, "log10_per_second": {"r²SCAN+rVV10": 6.8, "HSE06-D3(BJ)": 6.4, "rev-vdW-DF2": 6.9, "RPBE": 6.8, "ωB97M-V": 6.0}, "spread_in_decades": 0.9}, {"celsius": 1100, "log10_per_second": {"r²SCAN+rVV10": 7.7, "HSE06-D3(BJ)": 7.4, "rev-vdW-DF2": 7.8, "RPBE": 7.7, "ωB97M-V": 7.0}, "spread_in_decades": 0.8}]}, {"of": "Backwards from the path's end over the saddle. The molecule can desorb instead, so this doesn't rank gases by how readily they react.", "rates": [{"celsius": 700, "log10_per_second": {"r²SCAN+rVV10": null, "HSE06-D3(BJ)": 7.5, "rev-vdW-DF2": null, "RPBE": null, "ωB97M-V": 6.7}}]}]}, "states": {"about": "All of these are r²SCAN+rVV10's, unless a key names another method. An atom's number is its place in the cell, and a bonded neighbour is any atom within about 1.3 times the sum of the covalent radii, which at a saddle can be a mere contact. Energies count from the surface before the step, with any arriving gas far away. An imaginary wavenumber is from DFT's curvature along a direction that the optimiser's model gave, so its size is a lower limit. Stiff vibrations are the harmonic ones above 1300 cm⁻¹, of the atoms around the reacting bonds alone. A slab's gap and edges are those of the whole thin slab at its k-points, surface states and underside included, so they aren't the material's own. Those points omit Γ, so they can overstate even the slab's gap, and serve only to compare states. Where a molecule has no bound empty level, its LUMO is a state of its box. The dipole is the whole cell's, and is positive where its positive end is on top.", "in_order": [{"state": "the surface before the step", "is": "a minimum", "lengths_Å": {"In2–C114": 2.15}, "stiff_vibrations_per_cm": [1452, 1455, 3041, 3124, 3148, 3445], "bonded_neighbours_Å": {"In2": "C114 2.15, N22 2.18, N23 2.18, N6 2.20", "C114": "H115 1.09, H117 1.09, H116 1.09, In2 2.15"}, "bader_charges_e": {"In2": 1.5, "C114": -0.37}, "gap_eV": {"r²SCAN+rVV10": 2.7, "HSE06-D3(BJ)": 3.52}, "band_edges_from_the_vacuum_eV": {"r²SCAN+rVV10": {"highest_filled": -5.73, "lowest_empty": -3.03}, "HSE06-D3(BJ)": {"highest_filled": -6.16, "lowest_empty": -2.64}}, "dipole_e_Å": 0.29}, {"state": "the arriving gas", "is": "a molecule of NH₃", "lengths_Å": {"N118–H119": 1.01}, "stiff_vibrations_per_cm": [1670, 1671, 3473, 3592, 3595], "bonded_neighbours_Å": {"N118": "H119 1.01, H120 1.01, H121 1.01", "H119": "N118 1.01"}, "bader_charges_e": {"N118": -1.05, "H119": 0.35}, "homo_lumo_gap_eV": {"r²SCAN+rVV10": 6.23, "HSE06-D3(BJ)": 6.76}}, {"state": "the path's start", "is": "a minimum", "energy_eV": -1.64, "lengths_Å": {"H119–C114": 2.49, "N118–H119": 1.02, "In2–C114": 2.16, "N118–In2": 3.6}, "bonded_neighbours_Å": {"In2": "N23 2.16, N22 2.16, N6 2.19, C114 2.16", "C114": "H115 1.09, H117 1.09, H116 1.09, In2 2.16", "N118": "H120 1.01, H119 1.02, H121 1.05, Ga3 2.05", "H119": "N118 1.02"}, "bader_charges_e": {"In2": 1.51, "C114": -0.38, "N118": -1.2, "H119": 0.41, "sum over the atoms from the gas": 0.1}, "gap_eV": {"r²SCAN+rVV10": 2.62, "HSE06-D3(BJ)": 3.45}, "dipole_e_Å": 0.71, "other_bonds_since_the_reactants": "Ga3–N118 formed"}, {"state": "the saddle", "is": "a saddle", "energy_eV": -0.07, "lengths_Å": {"H119–C114": 1.27, "N118–H119": 1.57, "In2–C114": 2.39, "N118–In2": 3.25}, "angles_deg": {"N118–H119–C114": 164, "In2–C114–H119": 68}, "imaginary_wavenumber_per_cm": 845, "bonded_neighbours_Å": {"In2": "N23 2.09, N22 2.12, N6 2.14, C114 2.39", "C114": "H116 1.09, H115 1.09, H117 1.10, H119 1.27, In2 2.39", "N118": "H120 1.01, H121 1.02, Ga3 1.92", "H119": "C114 1.27"}, "bader_charges_e": {"In2": 1.63, "C114": -0.38, "N118": -1.27, "H119": 0.32}, "gap_eV": {"r²SCAN+rVV10": 2.37, "HSE06-D3(BJ)": 3.19}, "dipole_e_Å": 0.68, "other_bonds_since_the_reactants": "Ga3–N118 formed"}, {"state": "the path's end", "is": "a minimum", "energy_eV": -0.99, "lengths_Å": {"H119–C114": 1.09, "N118–H119": 3.19, "In2–C114": 3.36, "N118–In2": 2.25}, "bonded_neighbours_Å": {"In2": "N23 2.11, N22 2.15, N6 2.16, N118 2.25", "C114": "H115 1.09, H117 1.09, H119 1.09, H116 1.09", "N118": "H120 1.02, H121 1.02, Ga3 2.05, In2 2.25", "H119": "C114 1.09"}, "bader_charges_e": {"In2": 1.65, "C114": -0.04, "N118": -1.26, "H119": -0.02}, "gap_eV": {"r²SCAN+rVV10": 2.39, "HSE06-D3(BJ)": 3.21}, "dipole_e_Å": 0.74, "other_bonds_since_the_reactants": "Ga3–N118 formed"}, {"state": "the surface after the step", "is": "a minimum", "lengths_Å": {"N118–In2": 2.25}, "stiff_vibrations_per_cm": [1544, 3438, 3454, 3546], "bonded_neighbours_Å": {"In2": "N23 2.11, N22 2.15, N6 2.16, N118 2.25", "N118": "H120 1.02, H121 1.02, Ga3 2.06, In2 2.25"}, "bader_charges_e": {"In2": 1.63, "N118": -1.26}, "gap_eV": {"r²SCAN+rVV10": 2.29, "HSE06-D3(BJ)": 3.09}, "band_edges_from_the_vacuum_eV": {"r²SCAN+rVV10": {"highest_filled": -5.09, "lowest_empty": -2.8}, "HSE06-D3(BJ)": {"highest_filled": -5.51, "lowest_empty": -2.42}}, "dipole_e_Å": 0.64, "other_bonds_since_the_reactants": "Ga3–N118 formed"}, {"state": "the leaving gas", "is": "a molecule of CH₄", "lengths_Å": {"H119–C114": 1.09}, "bonded_neighbours_Å": {"C114": "H119 1.09, H117 1.09, H116 1.09, H115 1.09", "H119": "C114 1.09"}, "bader_charges_e": {"C114": 0.02, "H119": -0.01}, "homo_lumo_gap_eV": {"r²SCAN+rVV10": 9.74, "HSE06-D3(BJ)": 10.18}}]}, "structures": {"about": "Positions in Å of the reacting groups and the atoms that hold them, with the vacuum along +z. The slab is periodic in its plane, so two bonded atoms may be printed a cell apart. The minima and saddles are r²SCAN+rVV10's.", "the path's start": "In2 4.77 2.46 14.28; Ga3 7.97 2.66 13.84; N6 4.77 4.62 13.92; N22 3.13 1.90 12.98; N23 6.42 1.91 12.99; C114 4.72 1.98 16.38; H115 5.13 0.98 16.54; H116 5.25 2.72 16.99; H117 3.68 1.96 16.72; N118 8.01 1.64 15.62; H119 7.19 1.79 16.19; H120 8.83 1.82 16.19; H121 8.02 0.64 15.29", "the saddle": "In2 4.82 2.47 14.08; Ga3 7.97 2.65 13.95; N6 4.77 4.61 13.94; N22 3.10 1.90 12.99; N23 6.47 1.90 12.94; C114 4.88 1.95 16.42; H115 5.07 1.03 16.97; H116 4.89 2.81 17.08; H117 3.84 1.80 16.08; N118 7.59 1.89 15.68; H119 6.04 1.95 15.90; H120 8.06 2.35 16.45; H121 7.85 0.91 15.68", "the path's end": "In2 4.91 2.44 14.15; Ga3 7.86 2.66 13.89; N6 4.77 4.59 13.95; N22 3.15 1.91 13.04; N23 6.45 1.88 12.82; C114 2.68 1.76 16.57; H115 2.29 1.67 17.58; H116 2.48 2.77 16.22; H117 2.22 1.01 15.93; N118 6.69 2.16 15.50; H119 3.76 1.57 16.61; H120 6.81 2.72 16.34; H121 6.78 1.18 15.77"}, "run_times": ["relaxations with the learned potential PET-MAD and D3(BJ) (117 atoms): 36 s on 8 vCPUs (AMD EPYC).", "search for the step's paths with the learned potential PET-MAD and D3(BJ) (121 atoms): 3,186 s on 16 vCPUs (AMD EPYC).", "r²SCAN+rVV10 relaxation in our DFT code, with the learned potential PET-MAD choosing the steps, 5 runs (116 to 121 atoms): 73 to 201 s each on 16 vCPUs (AMD EPYC, Intel Xeon).", "r²SCAN+rVV10 single point in our DFT code, with a search for lower electronic states, 8 runs (116 to 121 atoms): 116 to 250 s each on 16 vCPUs (AMD EPYC, Intel Xeon).", "r²SCAN+rVV10 relaxation of a molecule in our DFT code, with the learned potential PET-MAD choosing the steps, 2 runs (4 to 5 atoms): 12 to 18 s each on 8 vCPUs (AMD EPYC).", "r²SCAN+rVV10 single point of a molecule in our DFT code, with a search for lower electronic states, 2 runs (4 to 5 atoms): 13 to 18 s each on 8 vCPUs (AMD EPYC).", "r²SCAN+rVV10 search for saddles and their ends in our DFT code, with the learned potential PET-MAD choosing the steps (121 atoms): 2,198 s on 16 vCPUs (Intel Xeon).", "rev-vdW-DF2 single point of a molecule in our DFT code, with a search for lower electronic states, 2 runs (4 to 5 atoms): 10 to 14 s each on 8 vCPUs (AMD EPYC).", "RPBE single point of a molecule in our DFT code, with a search for lower electronic states, 2 runs (4 to 5 atoms): 6 to 31 s each on 8 vCPUs (AMD EPYC, Intel Xeon).", "HSE06-D3(BJ) single point of a molecule in our DFT code, with a search for lower electronic states, 2 runs (4 to 5 atoms): 11 to 38 s each on 8 vCPUs (AMD EPYC, Intel Xeon).", "ωB97M-V single point of a molecule in our DFT code, with a search for lower electronic states, 2 runs (4 to 5 atoms): 32 to 73 s each on 8 vCPUs (AMD EPYC, Intel Xeon).", "rev-vdW-DF2 single point in our DFT code, with a search for lower electronic states (117 atoms): 177 s on 16 vCPUs (Intel Xeon).", "RPBE single point in our DFT code, with a search for lower electronic states (117 atoms): 67 s on 16 vCPUs (AMD EPYC).", "HSE06-D3(BJ) single point in our DFT code, with a search for lower electronic states (117 atoms): 29 s on one H100.", "ωB97M-V single point in our DFT code, with a search for lower electronic states (117 atoms): 72 s on one H100.", "rev-vdW-DF2 single points on 4 structures in our DFT code, with a search for lower electronic states (121 atoms): 559 s on 16 vCPUs (Intel Xeon).", "RPBE single points on 4 structures in our DFT code, with a search for lower electronic states (121 atoms): 1,032 s on 16 vCPUs (Intel Xeon).", "HSE06-D3(BJ) single points on 4 structures in our DFT code, with a search for lower electronic states (121 atoms): 109 s on one H100.", "ωB97M-V single points on 4 structures in our DFT code, with a search for lower electronic states (121 atoms): 253 s on one H100.", "r²SCAN+rVV10 force constants by finite differences in our DFT code, 5 runs (116 to 121 atoms): 951 to 2,636 s each on 16 vCPUs (AMD EPYC, Intel Xeon).", "r²SCAN+rVV10 force constants by finite differences in our DFT code, 2 runs (4 to 5 atoms): 40 to 109 s each on 8 vCPUs (AMD EPYC, Intel Xeon)."]}